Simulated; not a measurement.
{"series": "A molecule breaks one of a surface atom's bonds (the etchant: H₂O; the proton's relay: a group of the surface; the surface: amorphous SiO₂ with 4.1 OH per nm²; the site: 3; the atom's end groups at first: (OH); the kind of bond: one to the solid; the earlier steps' gas: H₂O)", "what_changes": "the number of earlier steps on that atom", "about": "These values are gathered from the members' own records, and the series may have further members that aren't given here. A pair of members is compared in the methods that have both. The methods disagree on it if two put it in opposite orders, each by more than any stated margin, and it's otherwise too close to tell if one is within that margin. Signs are counted likewise. A percentage is null where the mean size is within the margin. Agreement between methods doesn't show that they're right.", "quantities": [{"quantity": "the barrier from the lowest earlier minimum on the surface to the saddle, in eV", "methods_and_checks": ["Plane-wave PAW DFT on slabs in VASP 6.6.1, with no zero-point terms. A learned potential proposed the structures, r²SCAN+rVV10 converged them, and any other method is a single point on those. Where 17 saddles from the same search were set against experiments, mostly for small molecules on silicon and metals, r²SCAN+rVV10's energy from the gas was off by 0.38 eV on average (70% of their mean size), and too low in 16. Against seven measured activation energies of eliminations from silanes, halodisilanes and germanes in the gas, r²SCAN+rVV10 with zero-point terms was off by 0.18 eV on average (8%), and missed our mark on the changes between like reactions (0.28 eV off, or about 100% of their mean size). On those molecules ωB97M-V (7%) and CCSD(T) (5%) met our marks. The highest step of one atom's removal didn't predict the measured activation energies of eight whole etches of Si and SiO₂, and missed our mark. Three of those, all by halogens or their atoms, had a stage for which no path to a stable product was found, and the other five were off by 0.8 eV on average (about 80%). These checks, and any counts of repeated searches, are from calculations in our DFT code, another code. The quickest 26 of 28 steps that were searched afresh in both codes had the same sort of outcome, though in one a search found only a part of the path. Their r²SCAN+rVV10 barriers and other energies differed by a mean 0.018 eV (under 2%), and by at most 0.05 eV but for two reaction energies (0.13 and 0.28 eV), whose searches probably found different products. The other 2 weren't compared. RPBE has no dispersion term, so can put a state that dispersion binds, as it does a large adsorbed molecule, far too high. The methods' agreement is therefore also counted without it. A value “on a cluster” is a hybrid's on the slab, corrected to the named method on a cluster that is cut from it, and so isn't independent of that hybrid's."]}, {"quantity": "the largest rise on the whole way from the reactants to the products, any desorption included, in eV", "methods_and_checks": ["Plane-wave PAW DFT on slabs in VASP 6.6.1, with no zero-point terms. A learned potential proposed the structures, r²SCAN+rVV10 converged them, and any other method is a single point on those. Where 17 saddles from the same search were set against experiments, mostly for small molecules on silicon and metals, r²SCAN+rVV10's energy from the gas was off by 0.38 eV on average (70% of their mean size), and too low in 16. Against seven measured activation energies of eliminations from silanes, halodisilanes and germanes in the gas, r²SCAN+rVV10 with zero-point terms was off by 0.18 eV on average (8%), and missed our mark on the changes between like reactions (0.28 eV off, or about 100% of their mean size). On those molecules ωB97M-V (7%) and CCSD(T) (5%) met our marks. The highest step of one atom's removal didn't predict the measured activation energies of eight whole etches of Si and SiO₂, and missed our mark. Three of those, all by halogens or their atoms, had a stage for which no path to a stable product was found, and the other five were off by 0.8 eV on average (about 80%). These checks, and any counts of repeated searches, are from calculations in our DFT code, another code. The quickest 26 of 28 steps that were searched afresh in both codes had the same sort of outcome, though in one a search found only a part of the path. Their r²SCAN+rVV10 barriers and other energies differed by a mean 0.018 eV (under 2%), and by at most 0.05 eV but for two reaction energies (0.13 and 0.28 eV), whose searches probably found different products. The other 2 weren't compared. RPBE has no dispersion term, so can put a state that dispersion binds, as it does a large adsorbed molecule, far too high. The methods' agreement is therefore also counted without it. A value “on a cluster” is a hybrid's on the slab, corrected to the named method on a cluster that is cut from it, and so isn't independent of that hybrid's."]}, {"quantity": "the saddle's energy from the gas, in eV", "methods_and_checks": ["Plane-wave PAW DFT on slabs in VASP 6.6.1, with no zero-point terms. A learned potential proposed the structures, r²SCAN+rVV10 converged them, and any other method is a single point on those. Where 17 saddles from the same search were set against experiments, mostly for small molecules on silicon and metals, r²SCAN+rVV10's energy from the gas was off by 0.38 eV on average (70% of their mean size), and too low in 16. Against seven measured activation energies of eliminations from silanes, halodisilanes and germanes in the gas, r²SCAN+rVV10 with zero-point terms was off by 0.18 eV on average (8%), and missed our mark on the changes between like reactions (0.28 eV off, or about 100% of their mean size). On those molecules ωB97M-V (7%) and CCSD(T) (5%) met our marks. The highest step of one atom's removal didn't predict the measured activation energies of eight whole etches of Si and SiO₂, and missed our mark. Three of those, all by halogens or their atoms, had a stage for which no path to a stable product was found, and the other five were off by 0.8 eV on average (about 80%). These checks, and any counts of repeated searches, are from calculations in our DFT code, another code. The quickest 26 of 28 steps that were searched afresh in both codes had the same sort of outcome, though in one a search found only a part of the path. Their r²SCAN+rVV10 barriers and other energies differed by a mean 0.018 eV (under 2%), and by at most 0.05 eV but for two reaction energies (0.13 and 0.28 eV), whose searches probably found different products. The other 2 weren't compared. RPBE has no dispersion term, so can put a state that dispersion binds, as it does a large adsorbed molecule, far too high. The methods' agreement is therefore also counted without it. A value “on a cluster” is a hybrid's on the slab, corrected to the named method on a cluster that is cut from it, and so isn't independent of that hybrid's."]}, {"quantity": "the adsorption energy, in eV"}, {"quantity": "the reaction energy, in eV", "methods_and_checks": ["Plane-wave PAW DFT on slabs in VASP 6.6.1, with no zero-point terms. A learned potential proposed the structures, r²SCAN+rVV10 converged them, and any other method is a single point on those. Where 17 saddles from the same search were set against experiments, mostly for small molecules on silicon and metals, r²SCAN+rVV10's energy from the gas was off by 0.38 eV on average (70% of their mean size), and too low in 16. Against seven measured activation energies of eliminations from silanes, halodisilanes and germanes in the gas, r²SCAN+rVV10 with zero-point terms was off by 0.18 eV on average (8%), and missed our mark on the changes between like reactions (0.28 eV off, or about 100% of their mean size). On those molecules ωB97M-V (7%) and CCSD(T) (5%) met our marks. The highest step of one atom's removal didn't predict the measured activation energies of eight whole etches of Si and SiO₂, and missed our mark. Three of those, all by halogens or their atoms, had a stage for which no path to a stable product was found, and the other five were off by 0.8 eV on average (about 80%). These checks, and any counts of repeated searches, are from calculations in our DFT code, another code. The quickest 26 of 28 steps that were searched afresh in both codes had the same sort of outcome, though in one a search found only a part of the path. Their r²SCAN+rVV10 barriers and other energies differed by a mean 0.018 eV (under 2%), and by at most 0.05 eV but for two reaction energies (0.13 and 0.28 eV), whose searches probably found different products. The other 2 weren't compared. RPBE has no dispersion term, so can put a state that dispersion binds, as it does a large adsorbed molecule, far too high. The methods' agreement is therefore also counted without it. A value “on a cluster” is a hybrid's on the slab, corrected to the named method on a cluster that is cut from it, and so isn't independent of that hybrid's."], "agreement": {"margin": 0.03, "all methods but RPBE and CCSD(T) on a cluster and ωB97M-V on a cluster": {"on_each_pair's_order": {"agree": 3, "disagree": 0}}, "all methods": {"on_each_pair's_order": {"agree": 3, "disagree": 0}}, "HSE06-D3(BJ) against r²SCAN+rVV10": {"on_each_pair's_order": {"agree": 3, "disagree": 0}, "mean_difference": 0.05, "mean_absolute_difference_as_percent_of_the_mean_size": 5.7}, "rev-vdW-DF2 against r²SCAN+rVV10": {"on_each_pair's_order": {"agree": 3, "disagree": 0}, "mean_difference": 0.04, "mean_absolute_difference_as_percent_of_the_mean_size": 11.4}, "RPBE against r²SCAN+rVV10": {"on_each_pair's_order": {"agree": 3, "disagree": 0}, "mean_difference": 0.01, "mean_absolute_difference_as_percent_of_the_mean_size": 54.9}}}]}